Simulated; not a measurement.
{"formula": "RbLiSbCl6", "space_group": "P312", "property": "Mössbauer parameters", "of": {"nucleus": "121Sb"}, "method": {"name": "r²SCAN+rVV10", "program": "dft", "known_error": "In our tests its isomer shifts missed 16 measured ones by 0.5 mm/s on average, and its quadrupole couplings missed 83 measured ones of various elements, three of them Sb's, by 10% in the median."}, "notes": ["The parameters are for atoms at rest. Velocities are for the γ ray of 37.13 keV. The coupling is eQVzz, for the ground level's tabulated quadrupole moment Q of −543 mb (Stone, IAEA, INDC(NDS)-0833, 2021).", "The hyperfine field rests on the calculated magnetic order, leaves out its orbital and dipolar parts, and isn't given as a value. At Sb in Pd₂MnSb it was 15% too large (Phys. Rev. C 13, OSTI 7362589).", "The isomer shift is against InSb, from the density at the nucleus by a straight line that is fitted to the measured shifts of 16 sites. In our tests that line put InSb itself at +0.47 mm/s, and not at zero. How well it ranks similar crystals hasn't been tested.", "Spin–orbit coupling is left out, which can move the gradients at and beside Sb. In our tests it moved some heavy elements' by next to nothing, and Bi's in Bi₂Se₃ by over half.", "The gradients are those of the magnetic state, whose order, uneven filling of the orbitals or slight distortion can give a site a gradient or an asymmetry that the structure's symmetry forbids.", "The remaining notes are on the crystal's structure and ground state.", "r²SCAN+rVV10 can choose the wrong magnetic order, or give one to a crystal that really has none."], "caution": "The crystal's structure or ground state is in some doubt; see the notes after the results.", "structure": {"cell": {"a": 6.543, "c": 7.237}, "sites": [["Rb", "1a", 0, 0, 0], ["Li", "1d", "1/3", "2/3", 0.5], ["Sb", "1f", "2/3", "1/3", 0.5], ["Cl", "6l", 0.369, 0.0027, 0.7007]], "relaxed_in": "r²SCAN+rVV10", "starting_structure": "a calculated one from the Alexandria database"}, "values": {"sites": {"Sb": {"isomer_shift_mm_per_s": -4.26, "quadrupole_coupling_mm_per_s": 0.16, "Vzz_1e21_V_per_m2": -0.37, "asymmetry": 0, "Vzz_axis": "along c", "contact_hyperfine_field_T": null}}}, "ground_state": {"method": "r²SCAN+rVV10", "program": "dft", "energy_above_hull_meV_per_atom": 79, "magnetic_order": "antiferromagnetic", "kind_of_order_is_decided_in_this_method": false}, "notes_on_the_results": {"notes": ["At Sb the calculation gives a contact hyperfine field of size 656.7 T.", "By Löwdin's projections, Sb's valence shell holds 1.66 s and 2.03 p electrons, of which the p orbital along the axis of Vzz holds 0.68 electrons, and the two across it 0.68 each on average. These counts move charge from anions to cations, so they compare only between sites with like neighbours, and to about 0.03 electron. In our tests an imbalance of under 0.2 electron followed the gradient poorly. In a few test crystals an s electron was worth about −19 mm/s of shift, and a p electron +1.", "The remaining notes are on the crystal's structure and ground state.", "The magnetic order is undecided, since the lowest states are too close to rank with confidence.", "The gap depends on the order: in r²SCAN+rVV10 and on the same k-points, another state, with a net moment of 1.0 μB per formula unit, has a gap that is 0.13 eV narrower.", "In r²SCAN+rVV10, a gap as narrow as this crystal's is often half the real one, or less.", "By the formula's charges, its Sb has a partly filled s shell, so in the real crystal those ions may split into two valences, and have no moments. In our tests the lowest forms of BaBiO₃, SrBiO₃ and BiO₂ had two Bi sites and no moments."]}, "run_times": {"this_property": ["r²SCAN+rVV10 single point with electric field gradients (18 atoms, 96 k-points, spin-polarised): 32 s on 16 vCPUs (Intel Xeon).", "r²SCAN+rVV10 single point (18 atoms, 96 k-points, spin-polarised): 30 s on 16 vCPUs (Intel Xeon).", "Together these used 17 vCPU-minutes."]}}